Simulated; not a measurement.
{"formula": "PdCl2", "space_group": "P2_1/c", "property": "phonon spectrum", "method": {"name": "harmonic phonons by finite displacements in r²SCAN+rVV10", "program": "The DFT code for the forces and phonopy 4.13 for the interpolation, with our own scripts for the force constants and sums", "known_error": "In our tests of r²SCAN on insulators without moments, the highest optical frequency at Γ, without any longitudinal shift, was typically 1.3% from the measured one (91 crystals) and the entropy at 298 K 1.2% (62), with nine in ten within about 6 and 4%, but one soft polar mode was 30% too low."}, "notes": ["The force constants are from frozen waves at 8 distinct wavevectors, on a superlattice that is at least 7 Å across.", "The LO–TO splitting is from Born charges and ε∞ found by perturbation theory with r²SCAN.", "The optical frequencies at Γ are without the shift of the longitudinal modes.", "The sums over the modes are given whether or not the crystal survives to each temperature, and leave out anharmonicity and thermal expansion.", "An instability between the calculated wavevectors could be missed, as could a weak one to a uniform strain.", "The Debye temperature is that of a Debye spectrum with the same mean frequency, and can lie far from the usual one, which rests on the sound waves.", "The dispersion's lines are in the reciprocal axes of the conventional cell, and run from Γ up to the wave that doubles the primitive cell. A point with * is interpolated, which is least sure for the lowest branches, and can make a real mode imaginary. At ζ = 0 the longitudinal modes have their shift for that direction. On a superlattice under 10 Å across, a low mode with * can be off by half or more, as one was in our test of HfVGe.", "Wavevectors q are in the reciprocal axes of the conventional cell."], "caution": "Some of these results are doubtful; see the notes after them.", "values": {"has_imaginary_modes": false, "highest_frequency_cm-1": 347, "optical_frequencies_at_gamma_cm-1": [51, 112, 126, 143, 147, 173, 190, 227, 280, 288, 291, 328, 331, 335, 338], "highest_longitudinal_frequency_at_gamma_cm-1": 346, "frequencies_at_zone_boundary_cm-1": {"q = (0, 0, 1/2)": [34, 34, 78, 78, 133, 133, 137, 137, 143, 143, 276, 276, 287, 287, 324, 324, 339, 339], "q = (1/2, 0, 0)": [35, 36, 39, 52, 113, 125, 138, 143, 175, 191, 224, 269, 287, 289, 331, 337, 339, 341], "q = (1/2, 1/2, 0)": [48, 48, 84, 84, 102, 102, 138, 138, 176, 176, 255, 255, 305, 305, 323, 323, 338, 338], "q = (1/2, 0, 1/2)": [48, 48, 74, 74, 130, 130, 134, 134, 141, 141, 278, 278, 287, 287, 321, 321, 338, 338], "q = (0, 1/2, 0)": [69, 69, 82, 82, 101, 101, 138, 138, 171, 171, 255, 255, 302, 302, 324, 324, 341, 341], "q = (1/2, 1/2, 1/2)": [72, 72, 91, 91, 117, 117, 134, 134, 173, 173, 254, 254, 307, 307, 308, 308, 347, 347], "q = (0, 1/2, 1/2)": [75, 75, 90, 90, 112, 112, 137, 137, 172, 172, 252, 252, 304, 304, 311, 311, 345, 345]}, "dispersion_cm-1": {"(ζ, 0, 0)": {"ζ = 0": [0, 0, 0, 51, 112, 126, 143, 147, 173, 190, 227, 280, 288, 291, 331, 331, 335, 338], "ζ = 1/8*": [12, 13, 20, 50, 112, 126, 143, 146, 173, 190, 226, 278, 288, 290, 331, 332, 336, 338], "ζ = 1/4*": [23, 25, 37, 47, 113, 125, 142, 143, 174, 190, 226, 274, 288, 289, 332, 334, 338, 338], "ζ = 3/8*": [31, 33, 43, 48, 113, 125, 139, 143, 175, 190, 225, 270, 287, 289, 331, 336, 339, 340], "ζ = 1/2": [35, 36, 39, 52, 113, 125, 138, 143, 175, 191, 224, 269, 287, 289, 331, 337, 339, 341]}, "(0, ζ, 0)": {"ζ = 0": [0, 0, 0, 51, 113, 126, 143, 147, 173, 190, 227, 280, 288, 291, 328, 331, 335, 346], "ζ = 1/8*": [18, 20, 26, 60, 111, 123, 143, 151, 173, 184, 229, 282, 283, 298, 324, 334, 335, 346], "ζ = 1/4*": [37, 40, 50, 76, 107, 117, 142, 159, 165, 174, 235, 276, 286, 307, 318, 333, 336, 344], "ζ = 3/8*": [56, 62, 66, 87, 101, 109, 140, 147, 167, 173, 244, 266, 293, 310, 317, 330, 339, 343], "ζ = 1/2": [69, 69, 82, 82, 101, 101, 138, 138, 171, 171, 255, 255, 302, 302, 324, 324, 341, 341]}, "(0, 0, ζ)": {"ζ = 0": [0, 0, 0, 51, 112, 126, 143, 147, 173, 190, 227, 280, 288, 291, 329, 331, 338, 344], "ζ = 1/8*": [8, 12, 36, 56, 109, 125, 143, 146, 169, 186, 232, 280, 287, 292, 327, 332, 337, 344], "ζ = 1/4*": [18, 23, 62, 72, 100, 125, 142, 145, 159, 175, 246, 281, 287, 295, 323, 334, 334, 343], "ζ = 3/8*": [28, 32, 70, 88, 104, 128, 142, 143, 148, 157, 262, 282, 287, 292, 321, 330, 336, 341], "ζ = 1/2": [34, 34, 78, 78, 133, 133, 137, 137, 143, 143, 276, 276, 287, 287, 324, 324, 339, 339]}}, "density_of_states": {"bin_width_cm-1": 20, "percent_of_modes": [0, 3, 7, 6, 6, 8, 7, 8, 9, 1, 0, 1, 5, 5, 7, 9, 11, 6]}, "mean_frequency_cm-1": 196, "mean_frequency_by_element_cm-1": {"Pd": 155, "Cl": 217}, "debye_temperature_of_the_mean_frequency_K": 376, "widest_gap_cm-1": 33, "branch_groups": [{"branches": 10, "range_cm-1": [0, 191], "kinetic_energy_percent": {"Cl": 55, "Pd": 45}}, {"branches": 8, "range_cm-1": [224, 347], "kinetic_energy_percent": {"Cl": 81, "Pd": 19}}], "zero_point_energy_meV_per_atom": 36.5, "vibrational_free_energy_meV_per_atom": {"50 K": 36, "100 K": 32, "200 K": 13, "298 K": -15, "600 K": -145, "1000 K": -375}, "vibrational_entropy_J_per_K_mol_atoms": {"50 K": 4.3, "100 K": 11.4, "200 K": 23.5, "298 K": 32.2, "600 K": 48.8, "1000 K": 61.4}, "isochoric_heat_capacity_J_per_K_mol_atoms": {"50 K": 7.0, "100 K": 13.9, "200 K": 20.6, "298 K": 22.8, "600 K": 24.4, "1000 K": 24.7}, "isochoric_specific_heat_at_298_K_J_per_g_K": 0.385, "mean_on_site_force_constant_N_per_m": {"Pd": 215, "Cl": 119}, "rms_displacement_along_one_axis_at_298_K_Å": {"Pd": 0.113, "Cl": 0.135}, "rms_displacement_along_one_axis_at_0_K_Å": {"Pd": 0.041, "Cl": 0.057}, "rms_displacement_by_axis_at_298_K_Å": {"Pd": {"a": 0.125, "b": 0.122, "c": 0.084}, "Cl": {"a": 0.13, "b": 0.163, "c": 0.106}}}, "measured": ["Measured on PdCl2 (phase not stated): heat capacity 75.3 J/(mol K) (298.15 K).", "Measured on PdCl2 (phase not stated): heat capacity 75.3 J/(mol K), or 25.1 J/(K·mol of atoms) (298.15 K).", "Measured on PdCl2 (orthorhombic, Pnnm): standard entropy 24.8 cal/(mol K) (298 K).", "Measured on PdCl2 (phase not stated): standard entropy 105 J/(mol K) (298 K).", "Measured on PdCl2 (phase not stated): standard entropy 104.1 J/(mol K) (298.15 K)."], "structure": {"cell": {"a": 5.518, "b": 3.83, "c": 6.456, "beta": 107.63}, "sites": [["Pd", "2a", 0, 0, 0], ["Cl", "4e", 0.2575, 0.243, 0.8145]], "relaxed_in": "r²SCAN+rVV10", "starting_structure": "a calculated one from the Materials Project"}, "ground_state": {"method": "r²SCAN+rVV10", "program": "dft", "energy_above_hull_meV_per_atom": 0, "magnetic_order": "none"}, "notes_on_the_results": {"notes": ["The zone's boundary is listed only where a wave doubles the cell. The softest mode there has 58% of its kinetic energy on Cl and 42% on Pd. Cl moves furthest.", "The displacements are rough, since they rest on long waves that slide layers, chains or molecules past one another.", "The remaining notes are on the crystal's structure and ground state.", "In our tests on compounds of Rh, Ir, Pd, Pt or Au with oxygen or a halogen, so narrow a gap in r²SCAN+rVV10 was typically 45 to 65% narrower than HSE06's, which may itself be too wide."]}, "run_times": {"this_property": ["r²SCAN+rVV10 single point (6 atoms, 432 k-points): 23 s on 4 vCPUs (AMD EPYC).", "r²SCAN+rVV10 single point, 52 runs: from 8 s (6 atoms, 432 k-points) to 25 s (12 atoms, 216 k-points) on 16 vCPUs, summing to 13 min.", "r²SCAN DFPT permittivity and Born charges with their ground state (6 atoms, 160 k-points, further k-points of its own for the field's response): 20 s on 16 vCPUs (AMD EPYC).", "phonopy, phonon spectrum and thermal properties from given force constants (6 atoms): 2 s on 4 vCPUs (AMD EPYC).", "phonopy, phonon density of states from given force constants (6 atoms): 2 s on 4 vCPUs (AMD EPYC).", "phonopy, phonon dispersion from given force constants (6 atoms): 2 s on 4 vCPUs (AMD EPYC).", "Together these used 3.6 vCPU-hours."]}}